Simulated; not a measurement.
{"formula": "Sr2SnGeSe4", "space_group": "P2/m", "property": "band gap", "method": {"name": "HSE06, without phonons or spin–orbit coupling, but for the values that name the coupling", "program": "dft", "known_error": "In our tests on 150 semiconductors to which it gave 1 to 4 eV, HSE06 missed the measured gap by 0.3 eV on average, and was up to about 1 eV too narrow in ionic ones."}, "notes": ["The change that spin–orbit coupling makes to the gap is from HSE06 made self-consistent with it.", "Coordinates of k are in the reciprocal axes of the conventional cell."], "values": {"band_gap_eV": 1.56, "gap_type": "direct", "valence_top_at": "zone-boundary point k = (0, 0, 0.5)", "conduction_bottom_at": "zone-boundary point k = (0, 0, 0.5)", "least_direct_gap_eV": 1.56, "band_gap_with_spin_orbit_eV": 1.52, "least_direct_gap_with_spin_orbit_eV": 1.52}, "structure": {"cell": {"a": 7.417, "b": 4.279, "c": 7.427, "beta": 109.4}, "sites": [["Sr", "1a", 0, 0, 0], ["Sr", "1e", 0.5, 0.5, 0], ["Sn", "1f", 0, 0.5, 0.5], ["Ge", "1g", 0.5, 0, 0.5], ["Se", "2m", 0.2542, 0, 0.7387], ["Se", "2n", 0.2633, 0.5, 0.267]], "relaxed_in": "r²SCAN+rVV10", "starting_structure": "a calculated one from the Alexandria database"}, "ground_state": {"method": "r²SCAN+rVV10", "program": "dft", "energy_above_hull_meV_per_atom": 126, "band_gap_eV": 1.23, "band_gap_with_spin_orbit_eV": 1.2, "magnetic_order": "none"}, "run_times": {"this_property": ["HSE06 single point with band energies (8 atoms, 80 k-points, bands at 6 k-points): 32 s on 16 vCPUs (AMD EPYC).", "HSE06 single point (8 atoms, 16 k-points): 9 s on 16 vCPUs (AMD EPYC).", "HSE06+SOC single point (8 atoms, 16 k-points): 38 s on 16 vCPUs (AMD EPYC).", "Together these used 21 vCPU-minutes."]}}